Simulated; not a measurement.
{"formula": "SrIr2P2", "space_group": "P3_221", "property": "dielectric response", "method": {"name": "r²SCAN perturbation theory, at 0 K", "program": "dft", "known_error": "In our tests against measurements, in r²SCAN, electronic permittivities over 5, in transition metals' compounds, were typically 16% too high (12 crystals), and static ones over 40 were from 6 to 130% too high, the largest worst (8, mostly measured at room temperature)."}, "notes": ["In our tests on crystals that have gaps under 1.5 eV and no Pb or Bi, the electronic permittivity was up to 40% off.", "The indices and the reflectance, at normal incidence, hold well below the gap and above the vibrations, and the polarisability is by Clausius and Mossotti's relation. A single permittivity is a mean over directions, and the single index and the reflectance follow from the mean electronic permittivity. The principal indices are listed lowest first, and the birefringence is their spread.", "Tensors have x along a and y in the plane of a and b, and a Born tensor is that of the atom at its site's listed position, with a row for each direction of the field. An element's sites are numbered in the structure's order.", "The listed frequencies are harmonic, at Γ and transverse, with each degenerate set given once. Stability away from Γ wasn't calculated.", "The static permittivity is for a cell that keeps its shape, so it leaves out any part from a piezoelectric strain.", "The remaining notes are on the crystal's structure and ground state.", "The ground state's two gaps alone don't show whether spin–orbit coupling has inverted the bands.", "With spin–orbit coupling a gap in r²SCAN is usually too narrow, unless the bands are inverted, so it needn't be nearer the real one than the gap without."], "caution": "Some of these results are doubtful; see the notes after them.", "structure": {"cell": {"a": 6.729, "c": 7.11}, "sites": [["Sr", "3a", 0.3997, 0, "2/3"], ["Ir", "3a", 0.8707, 0, "2/3"], ["Ir", "3b", 0.4902, 0, "1/6"], ["P", "6c", 0.1232, 0.7839, 0.0422]], "relaxed_in": "r²SCAN", "starting_structure": "a calculated one from the Materials Project"}, "values": {"static_permittivity": 45.7, "electronic_permittivity": 32.7, "ionic_permittivity": 13.0, "refractive_index": 5.72, "principal_refractive_indices": [5.513, 5.513, 6.115], "birefringence": 0.602, "reflectance_below_the_gap": 0.493, "electronic_polarisability_Å3_per_formula_unit": 20.3, "static_permittivity_tensor": [[41.3, 0, 0], [0, 41.3, 0], [0, 0, 54.6]], "electronic_permittivity_tensor": [[30.4, 0, 0], [0, 30.4, 0], [0, 0, 37.4]], "born_charges_e": [{"site": "Sr", "mean": 1.9, "tensor": [[2.43, 0, 0], [0, 1.36, 0.15], [0, 0.61, 1.9]]}, {"site": "Ir1", "mean": -4.37, "tensor": [[-5.22, 0, 0], [0, -3.5, 0.26], [0, 2.74, -4.39]]}, {"site": "Ir2", "mean": -5.84, "tensor": [[-5.03, 0, 0], [0, -5.93, 0.12], [0, 0.58, -6.57]]}, {"site": "P", "mean": 4.16, "tensor": [[4.33, 0.55, -0.08], [0.22, 3.61, 0.65], [-0.42, 0.28, 4.53]]}], "infrared_active_frequencies_cm-1": [98, 108, 111, 116, 121, 127, 128, 131, 136, 144, 150, 157, 176, 299, 307, 319, 342, 346, 361, 431, 446, 491], "permittivity_that_each_adds": [1.15, 0.96, 3.02, 0.03, 0.61, 0.58, 0.04, 0.02, 0.08, 0.28, 0.03, 0.73, 0.47, 0.1, 0.07, 0.31, 1.88, 1.17, 0.39, 0.48, 0.61, 0.0], "other_optical_frequencies_cm-1": [98, 133, 147, 289, 365, 482], "highest_polar_longitudinal_frequency_cm-1": 492}, "ground_state": {"method": "r²SCAN", "program": "dft", "energy_above_hull_meV_per_atom": 0, "magnetic_order": "none"}, "notes_on_the_results": {"notes": ["The k-mesh may be coarse for the vibrations. It wasn't refined further, since a small error in their forces would change the static permittivity by under 4%.", "The least direct gap is only 0.38 eV in r²SCAN, whose gaps are usually too narrow, so the electronic permittivity and the figures that follow from it may be too large. In our tests r²SCAN's ε∞ was 7% above measurement in GaAs, but 29% in Cu₂O, whose band edge has d states.", "Of the 13.0 that the ions add to the mean permittivity, 3.02 comes from the vibration at 111 cm⁻¹ (kinetic energy 50% Ir and 44% Sr), 1.88 from that at 342 cm⁻¹ (90% P) and 1.17 from that at 346 cm⁻¹ (86% P and 12% Ir). The lowest vibration that adds 0.1 or more is at 98 cm⁻¹ (92% Ir), and adds 1.15. The polar vibrations' mean frequency, weighted by what each adds and taken over inverse squares, is 143 cm⁻¹.", "The lowest optical vibration's kinetic energy is 87% Ir, and the highest one's 98% P.", "Spin–orbit coupling may invert the bands, and these values, which leave it out, could then be far off.", "The remaining notes are on the crystal's structure and ground state.", "In r²SCAN, a gap as narrow as this crystal's is often half the real one, or less."]}, "run_times": {"this_property": ["r²SCAN DFPT Γ-point phonons, permittivity and Born charges with their ground state (15 atoms, 144 k-points, further k-points of its own for the field's response): 3.0 min on 16 vCPUs (AMD EPYC)."]}}